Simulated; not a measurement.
{"material": "amorphous SiO₂/largely crystalline HfO₂ with an oxide layer of 75% In and 25% Ge", "family": "dipole layers between amorphous silica and largely crystalline hafnia", "design": {"dopant": "Ge", "codopant": "In", "share": 75}, "added_cations_1e14_per_cm2": {"Ge": 1.81, "In": 5.44}, "method": "Learned potentials made this structure. NEP89 quenched the two films, and PET-MAD relaxed them, and then, with every mass set to 25 u, melted the middle of the stack at 5000 K, held it at 3200 K for 4.5 ps, cooled it to 1400 K in 9 ps and then to 100 K, and relaxed it. r²SCAN at 500 eV (PAW, Γ point, dipole correction) then relaxed it for up to 12 steps, towards 0.12 eV/Å. Atoms tagged 0 stayed where the potentials put them, and those tagged 2 moved as one body. The undoped stacks' and crystalline oxides' values were calculated beforehand in the DFT code, with the same PAW files. A threshold shift is the vacuum step of a blank, which is the same stack with a layer of HfO₂, less this stack's.", "check_against_measurements": "This method missed its check: for six elements, differences between mean shifts were 0.32 V off, where 0.25 was allowed and predicting no change gives 0.44. That supports a large change's direction, and not its size. The other quantities are unchecked. No measured shift was compared for Ge. No measured shift was compared for In.", "limits": "There is no silicon channel, gate metal or fixed charge, and the layer was put at the interface by hand. The potentials have no explicit long-range electrostatics. PET-MAD's energies favour large dipoles more than r²SCAN's do, so it probably exaggerates differences between layers. The slab's free faces can set its gap. The melt's height is fixed by an assumed volume for each oxide, which the added thickness mostly repeats.", "note": "This is one small glass. Its step scatters from glass to glass by 0.6 to 1.2 V, depending on the layer, so only the mean of many is a prediction. A state's shares are as the DFT code divides it among the atoms, and another division would give other shares.", "zero_of_the_shifts": "The blank only adds HfO₂ to HfO₂, which should shift nothing, yet its vacuum step lies 0.26 ± 0.05 V from that of the stack with no layer, for an unknown cause. So the zero of these shifts is unsure by about that much, and those from the blank were mostly more negative than the measured ones. This layer's mean shift is negative from the blank and positive from the stack with no layer, so the calculation doesn't show which way it moves a threshold.", "threshold_shift_of_all_cells_V": {"mean": -0.143, "standard_error": 0.076, "cells": 127, "mean_from_the_stack_with_no_layer": 0.118}, "r2SCAN": {"vacuum_step_hafnia_less_silica_eV": -1.802, "slab_gap_eV": 3.228, "highest_filled_state_shares": {"O": 0.95, "Si": 0.0, "Hf": 0.01, "In": 0.02, "Ge": 0.02}, "lowest_empty_state_shares": {"O": 0.58, "Si": 0.02, "Hf": 0.05, "In": 0.32, "Ge": 0.03}, "threshold_shift_V": 0.45, "largest_force_left_eV_per_angstrom": 0.046, "dopants": {"Ge": {"effective_coordination_number": 3.9, "oxygen_bond_angstrom": 1.76, "share_of_its_oxygens_on_Si": 0.0, "share_of_its_oxygens_on_Hf": 0.62}, "In": {"effective_coordination_number": 4.41, "oxygen_bond_angstrom": 2.109, "share_of_its_oxygens_on_Si": 0.32, "share_of_its_oxygens_on_Hf": 0.55}}, "Si_O_Si_bridges": 45, "oxygens_on_one_Si": 6, "O_O_bonds": 0}, "structure_from_the_learned_potentials": {"cell_angstrom": [10.5, 10.5, 29.0], "elements": "O O O O Si O O Si O Si O Si O O O O O Si Si O O Si Si Si O Si O O O Si O O O Si Si O O O Si O Si O O Si O Si O O Si O O O O O Si O O O O O O Si O Si Si O O O Si O O Si O O Hf O O O O O Hf O Hf Hf O O O Hf Hf O Hf Hf O O Hf Hf O O O O O O O O O Hf O O Hf Hf O O O O O O O Hf O O O Hf Hf Hf O Hf Hf O O O Hf O O O Hf O O O Hf O Hf O Hf O O O O O In O O In In O O O In In O O Ge O Ge O In", "tags": "111010101100111010101010011111110101000001110000000000011001110011110001112212122212112122222111111122121221212212112121112111222212211221112122111111111111111111111", "positions_angstrom": [[2.864, 5.478, 11.582], [7.931, 8.402, 9.773], [9.947, 2.461, 12.267], [5.884, 2.443, 5.594], [3.11, 0.099, 12.584], [0.564, 1.267, 5.509], [7.472, 9.466, 12.339], [8.22, 1.629, 8.394], [8.816, 6.024, 9.481], [4.015, 5.129, 10.491], [4.979, 0.571, 7.359], [3.121, 4.092, 7.777], [8.907, 0.517, 14.303], [0.73, 9.486, 9.551], [1.452, 7.389, 12.746], [8.508, 2.124, 5.354], [9.617, 9.943, 11.32], [9.2, 8.319, 5.971], [1.656, 8.287, 9.101], [8.0, 7.351, 5.365], [5.529, 1.057, 9.902], [5.835, 0.018, 8.612], [8.521, 8.713, 11.264], [1.862, 1.843, 8.871], [3.276, 1.653, 5.725], [4.495, 7.774, 9.149], [8.452, 2.107, 9.935], [3.228, 4.951, 9.104], [0.138, 5.38, 11.525], [1.464, 6.346, 11.517], [7.494, 1.767, 12.356], [1.282, 7.003, 10.017], [7.012, 6.582, 7.642], [9.112, 5.713, 11.068], [3.934, 6.487, 6.264], [3.177, 8.606, 9.548], [9.583, 1.3, 7.591], [5.411, 6.386, 5.569], [4.66, 1.943, 6.544], [0.157, 7.94, 5.322], [6.974, 6.236, 6.041], [1.659, 0.074, 11.851], [3.15, 1.989, 9.772], [8.57, 2.697, 11.467], [1.915, 0.639, 7.78], [9.534, 1.0, 5.987], [1.792, 3.168, 7.909], [2.84, 7.321, 5.404], [8.152, 7.243, 8.602], [7.395, 0.229, 8.206], [2.162, 9.77, 5.518], [4.149, 7.168, 7.705], [7.429, 4.682, 5.723], [3.195, 5.057, 6.489], [1.643, 8.293, 5.902], [3.955, 9.264, 12.257], [4.886, 6.538, 10.191], [9.048, 9.944, 5.72], [7.467, 2.858, 7.636], [8.799, 7.187, 11.823], [4.791, 3.695, 10.822], [7.581, 0.434, 13.3], [4.41, 3.12, 7.633], [1.981, 0.748, 6.134], [4.462, 2.054, 10.682], [0.648, 1.486, 9.909], [5.589, 8.963, 8.961], [0.298, 1.329, 16.158], [7.337, 3.072, 6.028], [9.196, 7.953, 7.574], [1.437, 8.235, 7.498], [0.523, 0.061, 10.712], [7.434, 0.716, 19.932], [0.337, 8.631, 19.946], [2.169, 0.55, 23.25], [0.417, 6.949, 23.674], [8.213, 6.805, 15.748], [2.173, 9.797, 21.666], [1.585, 3.672, 17.837], [5.67, 9.804, 21.662], [9.168, 0.552, 23.248], [5.67, 7.277, 21.863], [9.057, 9.886, 19.564], [5.669, 0.554, 23.247], [8.908, 0.701, 17.835], [1.519, 3.13, 14.711], [5.669, 2.027, 21.857], [7.406, 2.082, 18.499], [7.42, 8.391, 22.146], [7.42, 4.509, 23.619], [5.669, 5.804, 23.251], [0.421, 3.137, 22.148], [3.921, 4.508, 23.623], [0.428, 3.404, 20.0], [2.22, 4.44, 15.994], [0.308, 2.044, 18.21], [2.197, 6.149, 17.759], [5.809, 3.422, 18.138], [4.042, 5.942, 19.494], [3.803, 3.41, 19.87], [0.42, 4.507, 23.619], [9.17, 7.272, 21.854], [0.359, 0.633, 19.625], [7.423, 6.951, 23.673], [7.421, 8.691, 20.046], [7.42, 3.141, 22.145], [2.17, 7.27, 21.86], [7.404, 5.861, 19.157], [3.918, 8.389, 22.15], [9.247, 4.761, 19.481], [7.42, 9.759, 23.621], [0.418, 9.756, 23.617], [7.456, 3.459, 20.071], [2.17, 2.02, 21.859], [5.764, 0.897, 17.99], [5.677, 8.579, 18.022], [3.917, 6.95, 23.678], [5.727, 4.797, 19.565], [9.171, 2.023, 21.859], [0.427, 8.483, 16.098], [3.947, 8.631, 19.974], [2.106, 4.821, 19.478], [3.919, 3.14, 22.148], [3.873, 7.511, 18.157], [5.783, 7.1, 14.182], [2.216, 10.124, 19.561], [2.169, 5.8, 23.252], [5.669, 4.555, 21.664], [3.919, 1.7, 23.674], [3.921, 9.758, 23.623], [4.134, 2.105, 18.286], [7.418, 1.701, 23.672], [9.167, 9.8, 21.663], [3.976, 0.641, 19.781], [5.719, 9.935, 19.552], [9.17, 4.549, 21.662], [0.419, 1.698, 23.677], [5.33, 6.257, 17.032], [0.477, 7.483, 18.207], [0.453, 6.0, 19.752], [9.169, 5.803, 23.246], [9.717, 5.814, 17.668], [0.42, 8.386, 22.145], [2.172, 4.549, 21.667], [6.288, 0.152, 14.2], [9.112, 3.236, 18.14], [8.271, 4.339, 11.431], [9.114, 8.574, 17.933], [7.329, 7.288, 17.584], [3.584, 5.347, 14.916], [2.183, 8.708, 18.142], [1.698, 7.614, 14.727], [9.597, 10.054, 16.118], [3.51, 7.853, 15.861], [4.005, 1.417, 12.114], [2.802, 0.048, 14.188], [10.043, 2.555, 14.306], [2.374, 1.349, 15.625], [2.286, 1.047, 17.939], [0.673, 5.774, 15.377], [4.701, 6.583, 15.403], [8.995, 3.996, 15.336], [9.437, 5.571, 15.886], [3.613, 2.814, 16.437], [5.54, 8.926, 13.412]]}, "structure_after_r2SCAN": {"cell_angstrom": [10.5, 10.5, 29.0], "elements": "O O O O Si O O Si O Si O Si O O O O O Si Si O O Si Si Si O Si O O O Si O O O Si Si O O O Si O Si O O Si O Si O O Si O O O O O Si O O O O O O Si O Si Si O O O Si O O Si O O Hf O O O O O Hf O Hf Hf O O O Hf Hf O Hf Hf O O Hf Hf O O O O O O O O O Hf O O Hf Hf O O O O O O O Hf O O O Hf Hf Hf O Hf Hf O O O Hf O O O Hf O O O Hf O Hf O Hf O O O O O In O O In In O O O In In O O Ge O Ge O In", "tags": "111010101100111010101010011111110101000001110000000000011001110011110001112212122212112122222111111122121221212212112121112111222212211221112122111111111111111111111", "positions_angstrom": [[2.843, 5.454, 11.546], [7.911, 8.413, 9.748], [9.958, 2.441, 12.035], [5.884, 2.443, 5.594], [3.206, -0.027, 12.353], [0.564, 1.267, 5.509], [7.429, 9.553, 12.213], [8.22, 1.629, 8.394], [8.822, 6.035, 9.477], [4.032, 5.125, 10.488], [4.979, 0.571, 7.359], [3.121, 4.092, 7.777], [8.921, 0.597, 14.049], [0.666, 9.375, 9.554], [1.511, 7.587, 12.367], [8.508, 2.124, 5.354], [9.624, 9.956, 11.32], [9.2, 8.319, 5.971], [1.639, 8.225, 9.075], [8.0, 7.351, 5.365], [5.538, 1.07, 9.886], [5.835, 0.018, 8.612], [8.507, 8.745, 11.227], [1.862, 1.843, 8.871], [3.276, 1.653, 5.725], [4.478, 7.77, 9.157], [8.421, 2.136, 9.899], [3.254, 4.932, 9.105], [0.127, 5.414, 11.525], [1.467, 6.34, 11.361], [7.431, 1.874, 12.283], [1.278, 6.834, 9.81], [7.012, 6.582, 7.642], [9.1, 5.754, 11.066], [3.934, 6.487, 6.264], [3.139, 8.565, 9.573], [9.583, 1.3, 7.591], [5.411, 6.386, 5.569], [4.66, 1.943, 6.544], [0.157, 7.94, 5.322], [6.974, 6.236, 6.041], [1.727, 0.028, 11.716], [3.139, 1.989, 9.788], [8.528, 2.756, 11.394], [1.915, 0.639, 7.78], [9.534, 1.0, 5.987], [1.792, 3.168, 7.909], [2.84, 7.321, 5.404], [8.152, 7.243, 8.602], [7.395, 0.229, 8.206], [2.162, 9.77, 5.518], [4.149, 7.168, 7.705], [7.429, 4.682, 5.723], [3.195, 5.057, 6.489], [1.643, 8.293, 5.902], [4.094, 9.169, 12.057], [4.89, 6.532, 10.187], [9.048, 9.944, 5.72], [7.467, 2.858, 7.636], [8.805, 7.232, 11.8], [4.805, 3.691, 10.831], [7.544, 0.505, 13.162], [4.41, 3.12, 7.633], [1.981, 0.748, 6.134], [4.48, 2.066, 10.654], [0.632, 1.44, 9.86], [5.552, 8.976, 8.971], [0.564, 1.422, 15.575], [7.337, 3.072, 6.028], [9.196, 7.953, 7.574], [1.437, 8.235, 7.498], [0.512, 0.018, 10.65], [7.749, 0.896, 19.294], [0.702, 8.813, 19.272], [2.504, 0.733, 22.568], [0.751, 7.132, 22.993], [8.602, 7.144, 15.134], [2.507, 9.98, 20.984], [1.898, 3.844, 17.163], [6.005, 9.987, 20.981], [9.503, 0.734, 22.566], [6.004, 7.46, 21.182], [9.394, 10.087, 18.929], [6.004, 0.737, 22.565], [9.26, 0.896, 17.26], [1.78, 3.215, 14.115], [6.004, 2.21, 21.175], [7.739, 2.254, 17.848], [7.755, 8.574, 21.464], [7.755, 4.692, 22.938], [6.004, 5.986, 22.569], [0.756, 3.32, 21.466], [4.255, 4.691, 22.941], [0.766, 3.568, 19.331], [2.476, 4.583, 15.327], [0.625, 2.213, 17.621], [2.559, 6.33, 17.115], [6.143, 3.577, 17.452], [4.355, 6.121, 18.902], [4.14, 3.586, 19.179], [0.754, 4.69, 22.938], [9.505, 7.455, 21.172], [0.693, 0.807, 19.028], [7.757, 7.134, 22.991], [7.754, 8.858, 19.357], [7.755, 3.324, 21.464], [2.504, 7.452, 21.178], [7.76, 6.044, 18.545], [4.253, 8.572, 21.468], [9.578, 4.949, 18.811], [7.754, 9.942, 22.939], [0.753, 9.939, 22.935], [7.771, 3.641, 19.39], [2.504, 2.203, 21.177], [6.114, 1.05, 17.327], [6.016, 8.739, 17.334], [4.252, 7.132, 22.996], [6.055, 4.98, 18.848], [9.505, 2.206, 21.177], [0.774, 8.6, 15.582], [4.3, 8.809, 19.309], [2.449, 4.993, 18.814], [4.254, 3.323, 21.466], [4.235, 7.663, 17.544], [6.218, 7.036, 13.693], [2.553, 10.294, 18.897], [2.504, 5.983, 22.57], [6.004, 4.738, 20.983], [4.253, 1.883, 22.992], [4.255, 9.941, 22.942], [4.49, 2.266, 17.615], [7.753, 1.884, 22.99], [9.502, 9.983, 20.981], [4.316, 0.808, 19.106], [6.057, 10.112, 18.87], [9.505, 4.732, 20.98], [0.754, 1.881, 22.996], [5.727, 6.275, 16.582], [0.853, 7.655, 17.557], [0.802, 6.158, 19.103], [9.504, 5.986, 22.564], [10.036, 6.038, 17.029], [0.755, 8.569, 21.464], [2.506, 4.732, 20.985], [6.276, 0.213, 14.107], [9.443, 3.426, 17.478], [8.251, 4.388, 11.419], [9.451, 8.775, 17.316], [7.71, 7.488, 17.005], [4.026, 5.292, 14.384], [2.576, 8.886, 17.467], [2.164, 8.004, 14.213], [9.866, 10.101, 15.582], [4.066, 7.905, 15.208], [4.048, 1.361, 12.076], [2.884, -0.204, 13.974], [10.24, 2.692, 13.994], [2.642, 1.474, 15.071], [2.578, 1.225, 17.332], [1.03, 5.96, 14.766], [5.164, 6.454, 14.905], [9.225, 4.302, 14.744], [9.783, 5.858, 15.234], [3.932, 2.9, 15.788], [5.59, 8.932, 13.394]]}, "run_times": ["melt and quench of 2 cells with the learned potential PET-MAD, 64 runs (165 atoms): 2,403 to 6,592 s each on 4 vCPUs (AMD EPYC, Intel Xeon).", "r²SCAN relaxation, 128 runs (165 atoms): 144 to 1,420 s each on 16 vCPUs (AMD EPYC, Intel Xeon).", "HSE06 single point, 4 runs (165 atoms): 436 to 690 s each on 16 vCPUs (AMD EPYC, Intel Xeon)."]}